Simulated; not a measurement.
{"formula": "Mn2Ni9As", "space_group": "P4/mmm", "property": "plasma frequency and Fermi velocity", "method": {"name": "r²SCAN", "program": "The DFT code and BoltzTraP2 26.3.1", "known_error": "In our tests on 28 metals, its plasma frequencies missed the measured ones by 13% in the median and were mostly too high, most of all in the magnets Fe and FeSn, at 1.7 and 2.6 times the measured."}, "notes": ["BoltzTraP2 interpolated the bands from 945 irreducible k-points. The sums over the Fermi surface are at 300 K, without spin–orbit coupling. The plasma frequency is Drude's, unscreened. All electrons are taken to have one mean free path λ, which isn't calculated. Correlations that make electrons heavier are left out.", "These are the figures of the magnetic order that is given, and can change much with that order.", "The remaining notes are on the crystal's structure and ground state.", "r²SCAN can give a metal moments that are too large, or that the real one lacks, and can choose the wrong order."], "values": {"plasma_frequency_eV": 4.22, "rms_fermi_velocity_1e5_m_per_s": 3.72, "resistivity_times_mean_free_path_1e-16_ohm_m2": 12.5, "lowest_plasma_frequency_eV": 4.05, "highest_plasma_frequency_eV": 4.31, "resistivity_times_mean_free_path_along_best_axis_1e-16_ohm_m2": 11.7, "resistivity_times_mean_free_path_along_worst_axis_1e-16_ohm_m2": 14.5, "spin_polarisation_of_current_percent": 68}, "structure": {"cell": {"a": 3.554, "c": 10.647}, "sites": [["Mn", "2g", 0, 0, 0.3354], ["Ni", "1c", 0.5, 0.5, 0], ["Ni", "2e", 0, 0.5, 0.5], ["Ni", "2h", 0.5, 0.5, 0.3322], ["Ni", "4i", 0, 0.5, 0.1666], ["As", "1a", 0, 0, 0]], "relaxed_in": "r²SCAN", "starting_structure": "a calculated one from the Alexandria database"}, "ground_state": {"method": "r²SCAN", "program": "dft", "energy_above_hull_meV_per_atom": 14, "magnetic_order": "ferromagnetic"}, "notes_on_the_results": {"notes": ["The plasma frequency is 4.31 eV in the ab plane and 4.05 along c, with a root mean square of 4.22.", "The resistivity times λ is 11.7 × 10⁻¹⁶ Ω m² in the ab plane and 14.5 along c, with a harmonic mean of 12.5.", "The mean plasma frequency is 3.87 eV for the majority spin and 1.70 eV for the minority spin, which add in squares. In these sums the two spins have 0.20 and 0.36 states per eV and atom, with root-mean-square velocities of 5.71 and 1.86 × 10⁵ m/s. With one relaxation time, the current's spin polarisation is 68%, in favour of the majority spin."]}, "run_times": {"this_property": ["r²SCAN single point with band energies, 10 runs (12 atoms, 726 k-points, spin-polarised): from 21 s (bands at 60 k-points) to 44 s (bands at 320 k-points) on 16 vCPUs (AMD EPYC), summing to 5.4 min.", "BoltzTraP2, band interpolation and Boltzmann transport, 4 runs (12 atoms, 17 bands): from 10 s (355 irreducible k-points) to 18 s (945 irreducible k-points) on 4 vCPUs (AMD EPYC), summing to 56 s.", "Together these used 90 vCPU-minutes."]}}